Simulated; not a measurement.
{"formula": "U2SnS6", "space_group": "C2/m", "property": "refractive index and optical absorption", "method": {"name": "r²SCAN+rVV10 by independent particles, moved to HSE06's gap, without excitons, local fields, phonons or spin–orbit coupling", "program": "dft", "known_error": "We have no test on magnets, and in our tests on 54 other crystals with direct gaps over 1.2 eV, it missed the refractive index measured below the gap by 3% on average."}, "notes": ["In a magnet one shift for all transitions is crude, and those within an ion's own shell, which colour many such crystals, are missing. With uranium, spin–orbit coupling could lower the edge by anything from almost nothing to about 1.2 eV, and no value from this spectrum is corrected for that. If p, d or f levels of uranium form a band edge, spin–orbit coupling mixes them, which can brighten a weak or forbidden transition, though not one that parity forbids, and can shrink the spread between polarisations. r²SCAN+rVV10 misplaces the f levels of uranium, so the transitions from or to them are unreliable.", "Spin–orbit coupling, which is left out, splits a partly filled f shell, and may change the gap and this spectrum markedly.", "The onsets share the error of HSE06's gap. We have no test on such magnets, and in our tests on four magnetic dioxides of actinides HSE06 missed the measured gap by 0.3 eV on average.", "The remaining notes are on the crystal's structure and ground state.", "A partly filled 5f shell has several states in r²SCAN, and a calculation can end in one that is up to 0.1 eV per atom above the lowest, with another gap and another ranking of the magnetic orders.", "The ground state's moments on uranium are the spins alone, without the orbital moments that spin–orbit coupling brings. The real moments on uranium, and their order, may be quite different, or they may vanish.", "r²SCAN puts the filled 5f levels of uranium too high and the empty ones too low, so the real gap may be much wider than r²SCAN's.", "With spin–orbit coupling a gap in r²SCAN+rVV10 is usually too narrow, so it needn't be nearer the real one than the gap without.", "r²SCAN+rVV10 can choose the wrong magnetic order, or give one to a crystal that really has none."], "caution": "The crystal's structure or ground state is in some doubt; see the notes after the results.", "structure": {"cell": {"a": 6.991, "b": 11.689, "c": 7.188, "beta": 116.85}, "sites": [["U", "4g", 0, 0.1696, 0], ["Sn", "2c", 0, 0, 0.5], ["S", "4i", 0.2156, 0, 0.2473], ["S", "8j", 0.2148, 0.176, 0.7827]], "relaxed_in": "r²SCAN+rVV10", "starting_structure": "a calculated one from the Alexandria database"}, "values": {"refractive_index_at_long_wavelengths": 2.82, "electronic_permittivity": 7.97, "refractive_index_at_589_nm": 2.89, "refractive_index_at_589_nm_by_polarisation": {"nearly perpendicular to the ab plane": 2.84, "along b": 2.97, "at 5° from a": 2.91}, "birefringence_at_long_wavelengths": 0.217, "birefringence_at_589_nm": 0.123, "abbe_number": null, "onset_of_direct_absorption_at_1_per_μm_eV": 1.67, "onset_above_band_gap_eV": 0.14, "onset_of_direct_absorption_at_10_per_μm_eV": 1.79, "direct_absorption_at_589_nm_per_μm": 18, "efficiency_of_an_ideal_solar_cell_0.5_μm_thick_by_direct_absorption_percent": 27.4}, "ground_state": {"method": "r²SCAN+rVV10", "program": "dft", "energy_above_hull_meV_per_atom": 152, "magnetic_order": "antiferromagnetic", "kind_of_order_is_decided_in_this_method": false}, "notes_on_the_results": {"notes": ["Every transition is moved up by 0.63 eV, which makes the least direct gap 1.55 eV, as in HSE06. The band gap in HSE06 is 1.52 eV, and without phonons nothing is absorbed between the two.", "The transition across r²SCAN+rVV10's least direct gap is weak: its Kane energy 2|p|²/m is 0.03 eV, as a mean over polarisations. The first transition at that point whose mean Kane energy is 1 eV or more lies 2.35 eV higher.", "Some polarisation reaches 1 per μm at 1.65 eV, and at 1.73 eV all of them do, a spread of 0.09 eV. The first polarisation lies at 56° from a and the last at 30° from c, 88° apart.", "Up to 9 eV, the mean ε₂, smoothed by 0.1 eV, has peaks of 5.1 at 2.0 eV, 8.5 at 3.2 eV, 7.9 at 5.0 eV and 7.0 at 6.0 eV.", "Light of 589 nm lies above the direct gap, so the index there is the real part of a complex one, which we haven't tested and which can change fast with the wavelength. The mean index doesn't rise from 656 nm to 486, where it is 3.39 and 3.24, so it has no Abbe number.", "Sunlight (AM1.5G) offers 28.2 mA/cm² above the band gap of 1.52 eV, of which a film 500 nm thick on a mirror, with no reflection at its front, absorbs 24.3. With only the radiative loss of a perfect absorber with that gap, a film's efficiency would be 27.4%.", "The remaining notes are on the crystal's structure and ground state.", "Its orders lie further apart than couplings of spins could put them, mostly by their fillings of the 5f orbitals, so the order is in doubt."]}, "run_times": {"this_property": ["HSE06 single point with band energies (18 atoms, 18 k-points, bands at 4 k-points, spin-polarised): 15 min on 16 vCPUs (Intel Xeon).", "HSE06 single point with band energies (18 atoms, 18 k-points, bands at 4 k-points, spin-polarised): 6.1 min on 32 vCPUs (Intel Xeon).", "PBEsol+U single point, 2 runs (18 atoms, 9 k-points, spin-polarised): 26 to 48 s each on 4 vCPUs (Intel Xeon).", "PBEsol+U search for the lowest filling of the orbitals (18 atoms, 9 k-points, spin-polarised, light settings): 40 s on 4 vCPUs (Intel Xeon).", "r²SCAN+rVV10 single point with independent-particle optics, 2 runs (18 atoms, 196 k-points, spin-polarised): 71 s (1 k-point for the optics, 77 empty bands) and 72 min (141 empty bands, k·p interpolation between the k-points) on 16 vCPUs.", "Together these used 27 vCPU-hours."]}}